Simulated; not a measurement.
{"formula": "La3FeAlS7", "space_group": "P6_3", "property": "refractive index and optical absorption", "method": {"name": "r²SCAN by independent particles, moved to HSE06's gap, without excitons, local fields, phonons or spin–orbit coupling", "program": "dft", "known_error": "We have no test on magnets, and in our tests on 54 other crystals with direct gaps over 1.2 eV, it missed the refractive index measured below the gap by 3% on average."}, "notes": ["HSE06 can open a false gap in a magnetic chalcogenide, pnictide or intermetallic compound of V, Cr, Fe, Co or Ni that is really a metal, or make a real gap far too wide: in one of our tests three times the measured one.", "The onsets share the error of HSE06's gap. In our tests on 44 magnetic insulators of 3d metals, HSE06 missed the measured gap, mostly an edge of absorption, by 0.7 eV on average, and was usually too wide.", "The remaining notes are on the crystal's structure and ground state.", "r²SCAN can choose the wrong magnetic order, or give one to a crystal that really has none."], "caution": "Some of these results are doubtful; see the notes after them.", "structure": {"cell": {"a": 10.193, "c": 6.088}, "sites": [["La", "6c", 0.1406, 0.3738, 0], ["Fe", "2a", 0, 0, 0.2927], ["Al", "2b", "1/3", "2/3", 0.4209], ["S", "2b", "1/3", "2/3", 0.7849], ["S", "6c", 0.0871, 0.2284, 0.5481], ["S", "6c", 0.1014, 0.5815, 0.2764]], "relaxed_in": "r²SCAN", "starting_structure": "a calculated one from the Materials Project"}, "values": {"refractive_index_at_long_wavelengths": 2.34, "electronic_permittivity": 5.49, "refractive_index_at_589_nm": 2.43, "refractive_index_at_589_nm_by_polarisation": {"across c": 2.43, "along c": 2.44}, "birefringence_at_long_wavelengths": 0.017, "birefringence_at_589_nm": 0.021, "abbe_number": 20, "onset_of_direct_absorption_at_1_per_μm_eV": 3.57, "onset_above_band_gap_eV": 0.93, "onset_of_direct_absorption_at_10_per_μm_eV": 3.77, "direct_absorption_at_589_nm_per_μm": 0, "efficiency_of_an_ideal_solar_cell_0.5_μm_thick_by_direct_absorption_percent": 1.7}, "ground_state": {"method": "r²SCAN", "program": "dft", "energy_above_hull_meV_per_atom": 0, "magnetic_order": "antiferromagnetic", "kind_of_order_is_decided_in_this_method": false}, "notes_on_the_results": {"notes": ["Every transition is moved up by 1.95 eV, which makes the least direct gap 2.89 eV, as in HSE06. The band gap in HSE06 is 2.64 eV, and without phonons nothing is absorbed between the two.", "The transition across r²SCAN's least direct gap, at M, is forbidden or nearly so: its Kane energy 2|p|²/m is under 0.01 eV. No transition at that point up to 3.0 eV higher has a mean Kane energy of 1 eV.", "Direct absorption that is under 1 per μm, but can still matter in a thick piece, begins at the least direct gap of 2.89 eV.", "Some polarisation reaches 1 per μm at 3.56 eV, and at 3.76 eV all of them do, a spread of 0.20 eV. By axis, it is first reached at 3.60 eV across c and 3.56 eV along c.", "Up to 10 eV, the mean ε₂, smoothed, has peaks of 1.4 at 3.8 eV, 7.8 at 6.3 eV and 9.2 at 8.1 eV.", "Sunlight (AM1.5G) offers 4.6 mA/cm² above the band gap of 2.64 eV, of which a film 500 nm thick on a mirror, with no reflection at its front, absorbs 0.8 by direct transitions. With only the radiative loss of a perfect absorber with that gap, a film's efficiency would be 1.7%. That is as uncertain as the absorption near the edge.", "The shift exceeds the gap that it corrects, so the strength of the absorption near the edge is uncertain. Where that absorption is strong, the index is uncertain too, even at long wavelengths. In a magnet one shift for all transitions is crude, and those within an ion's own shell, which colour many such crystals, are missing. Its magnetic order, with its orbitals, has less symmetry than the given structure, and so adds to any difference between polarisations. Domains, or warmth, would average that part out. r²SCAN misplaces the f levels of La, so the transitions from or to them are unreliable.", "The order of its spins splits polarisations that the given structure makes alike, so the spread of the onsets is unsure, and the birefringence may owe something to that order.", "The remaining notes are on the crystal's structure and ground state.", "The magnetic order is undecided, since the states that were compared may fill their orbitals differently.", "A distortion to a lower symmetry strains the crystal by up to 0.6% and shifts atoms by up to 0.04 Å, which is averaged out in the structure that is given.", "Without a U, the gap in r²SCAN of a compound with moments on an open d shell can be several times too narrow."]}, "run_times": {"this_property": ["HSE06 single point with band energies (24 atoms, 12 k-points, bands at 2 k-points, spin-polarised): 3.3 min on 16 vCPUs (AMD EPYC).", "r²SCAN single point with independent-particle optics, 2 runs (24 atoms, 80 k-points, spin-polarised): 3.4 min (1 k-point for the optics, 117 empty bands) and 71 min (184 empty bands) on 16 vCPUs (AMD EPYC).", "Together these used 21 vCPU-hours."]}}